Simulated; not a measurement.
{"formula": "OsP2", "space_group": "Pnnm", "property": "relaxed structure and ground state", "method": {"name": "revPBE+D3", "program": "dft", "in_general": "The crystal is relaxed with density functional theory in a plane-wave PAW code, using revPBE+D3, with spin. That is revPBE, a GGA functional, with the D3(BJ) correction for dispersion forces. DFT starts from a learned potential's guess (PET-MAD or PET-OMat) where that lies near the starting structure, and from the starting structure too where the guess goes far. A few collinear magnetic orders are tried wherever a moment survives, and the relaxation keeps the starting symmetry unless such an order lowers it. All this is at 0 K, for perfectly ordered crystals, without zero-point energy, spin–orbit coupling or a Hubbard U."}, "values": {"volume_Å3_per_atom": 14.32, "density_g_per_cm3": 9.75, "formation_energy_eV_per_atom": -0.649, "band_gap_eV": 0.77, "least_direct_gap_eV": 1.14, "magnetic_order": "none"}, "structure": {"cell": {"a": 5.073, "b": 5.864, "c": 2.887}, "sites": [["Os", "2a", 0, 0, 0], ["P", "4g", 0.1609, 0.372, 0]], "relaxed_in": "revPBE+D3", "starting_structure": "a measured one from the Crystallography Open Database", "before_relaxation": {"space_group": "Pnnm", "cell": {"a": 5.101, "b": 5.902, "c": 2.918}, "sites": [["Os", "2a", 0, 0, 0], ["P", "4g", 0.1634, 0.3723, 0]]}}, "measured": ["Measured at an unlisted temperature: a = 5.101 Å, b = 5.902 Å and c = 2.918 Å (Acta Chemica Scandinavica A 31, 253, 1977; COD 9009916). The relaxed volume is 2.2% smaller. In the measured cell, the relaxed fractional coordinates put every atom within 0.02 Å of its measured place."], "notes_on_the_results": {"notes": ["Relaxed OsP₂: space group Pnnm, 6 atoms in the primitive cell, 14.32 Å³ per atom, 9.75 g/cm³", "Neighbours: Os has 6 P (2 at 2.33 and 4 at 2.37 Å) and 2 Os at 2.89 Å [OsP₆ octahedron, angles 75 to 105°]. P has 1 P at 2.22 Å and 3 Os (1 at 2.33 and 2 at 2.37 Å).", "Formation energy: −0.649 eV per atom, from hcp Os (space group P6_3/mmc) and black P (space group Cmce; measured enthalpies start from red P or else from white P, which lies higher).", "Magnetism: no moments survive from a start with parallel spins.", "Band gap (revPBE+D3): 0.77 eV, indirect, from Γ to a point near k = (0, 0, 0.17). The least direct gap is 1.14 eV, at a point near k = (0, 0, 0.09). Here k is in the reciprocal axes of the conventional cell."]}, "run_times": {"this_calculation": ["The learned potential PET-MAD, first guess at the structure, which DFT may not use (6 atoms): 11 s on 4 vCPUs (AMD EPYC).", "revPBE+D3 single point, 3 runs (6 atoms): from 5 s (108 k-points, spin-polarised) to 7 s (450 k-points) on 4 vCPUs (Intel Xeon), summing to 18 s.", "revPBE+D3 relaxation (6 atoms, 216 k-points, 6 steps): 8 s on 4 vCPUs (Intel Xeon).", "revPBE+D3 single point with band energies, 2 runs (6 atoms, 270 k-points): 6 s (bands at 43 k-points) and 9 s (bands at 257 k-points) on 4 vCPUs (Intel Xeon).", "s-dftd3, D3 dispersion energies at several volumes (6 atoms): 2 s on 4 vCPUs (AMD EPYC).", "Together these used 3.6 vCPU-minutes."]}}